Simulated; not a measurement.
{"series": "Guests making the same hops into vacancies of amorphous TiB₂, in which only the guest changes", "guest": "Au", "host": "amorphous TiB₂", "what": "One Au atom on a site of Ti, hopping into a vacancy of that site's element beside it. A real glass needn't diffuse by vacancies, which can close up, above all when it's warm.", "method": "Plane-wave PAW DFT in our DFT code, in neutral cells at the host's own lattice, with a Gaussian smearing of 0.1 eV and no vibrational terms. r²SCAN relaxed the atoms to about 0.025 eV/Å, and ran climbing-image elastic bands to 0.06, at the one k-point (¼, ¼, ¼) and without the program's default test that a top has only one unstable direction. Its energies are single points with a search for lower electronic states, on a shifted 2×2×2 mesh, with a smooth cutoff centred on 510 eV, and are extrapolated to no smearing. PBEsol and RPBE have the same structures, scaled to the host's volume in that functional, with no relaxation or search of their own, so a very low barrier can come out negative. They start from r²SCAN's state, or for a foreign guest from V to Ni afresh, with a moment on it.", "search": "The learned potential PET-MAD-S 1.6 tried 24 random vacancies, each with up to three of its nearest like atoms. 24 stayed open at both ends of a hop with a barrier, and each took its easiest such hop. r²SCAN ran 12 of them for the host's own atom, and these are among those that it confirmed. So they aren't a fair sample of all its sites, and probably favour that atom over a guest. A guest starts from that atom's band. The potential also relaxed three bowed paths for it, and r²SCAN ran the lowest that went another way, if that was about as low. Other neighbours' hops, and the vacancy's way back round the guest, weren't tried.", "definitions": "The substitution energy is that of exchanging a host atom for the guest, with both elements as reservoirs. It and the binding count from any lower state to which the host relaxed once its atom was put back (host_settled_by_eV). A vacancy's formation energy is against its own element too. The binding is positive where the guest makes the vacancy cheaper to form. The barrier is the path's top over its start. The activation over the host's own atom is the guest's barrier, less that atom's on the same hop and less the binding. An element's reference is its crystal, relaxed in each functional: face-centred cubic Au; hexagonal close-packed Ti. A rate is (kT/h) exp(−barrier/kT), with that prefactor assumed, for a guest that is already at the start. It ignores the hop back, and so is no rate of diffusion. Neighbours lie within 0.45 Å of the sum of the two covalent radii. Charges and volumes are Bader's, and are null where the program warned of unstable basins at or beside the guest, and for Be, whose charges proved erratic. Moments are Hirshfeld's, and in a host that is otherwise no magnet a small one on the cell alone may be an artefact. atoms_near lists those within 3.6 Å of the guest, by their x, y and z from it in Å. band is at the one k-point, and gives each image's distance of the guest from its start in Å, and its energy in eV. Of the other bands, an unfinished one was usually stopped as too high, so its top is no saddle, and one to no well ends under 0.05 eV below its top. band's_warnings are the program's own codes. estimated_change_at_a_relaxed_volume_eV comes from the pressures and the bulk modulus, and isn't included in any value.", "lab_check": "This sort of host hasn't been checked. In metallic glasses, changes between guests in the main method's mean activation over the host's own atom missed those in measured activation energies of diffusion by 105% of their size.", "known_errors": "Sites differ, and one guest's barriers in one host scatter by a median 60% of their mean. A missed path leaves a barrier too high. Twice as many bowed paths from another seed moved 48 barriers by a mean of 0.000 eV (0.0% of their mean size). Going from the one k-point to the mesh moved 1309 barriers of voids and vacancies by a mean of 0.05 eV (5% of their mean size), and a 3×3×3 mesh then moved 16 voids' barriers by a mean of 0.02 eV (1% of their mean size). VASP's r²SCAN, on the same structures, differed from 23 barriers by a mean of 0.005 eV (0.5% of their mean size). The test of a top's order left 13 voids' barriers unchanged, 12 of them in metallic glasses. Three more, in trial cells of nitrides, gave no comparison, as the repeat found a lower start. No larger cell was tried.", "the_host": {"cells": "3 periodic cells with no surface, chosen from four or five for a low energy and no strong Bragg peak, though so small a cell can be partly ordered or demixed. Learned potentials quenched them from the melt (NEP89, under 1 GPa, at about 100 and 500 K/ps). The learned PET-MAD-S 1.6 annealed each briefly and kept whichever of 450 or more local disturbances, swaps of unlike atoms among them, lowered it, and r²SCAN relaxed it to about zero stress. Such a glass can still settle further, and a deposited film can be more porous, less pure or crystalline.", "atoms_in_a_cell": {"B": 80, "Ti": 40}, "in_r²SCAN_without_spin": {"density_g_cm3": 4.17, "one_cell's_rough_bulk_modulus_GPa": 210, "states_at_the_Fermi_level_per_eV_and_atom": 0.28, "mean_Bader_charges_e": {"B": -0.72, "Ti": 1.43}}}, "over_the_hops": {"on_Ti_sites": {"substitution_energy_eV": {"count": 4, "mean": {"r²SCAN": 3.28, "PBEsol": 3.05, "RPBE": 3.05}, "r²SCAN's_range": [2.8, 3.52], "r²SCAN's_standard_error": 0.17, "methods'_agreement_beyond_0.05_eV": {"on_each_member's_sign": {"agree": 4, "disagree": 0}, "on_each_pair's_order": {"agree": 3, "disagree": 0, "too_close_to_tell": 3}}}, "activation_over_the_host's_own_atom_eV": {"count": 4, "mean": {"r²SCAN": -1.07, "PBEsol": -1.09, "RPBE": -1.07}, "r²SCAN's_range": [-1.78, -0.4], "r²SCAN's_standard_error": 0.3, "methods'_agreement_beyond_0.05_eV": {"on_each_member's_sign": {"agree": 4, "disagree": 0}, "on_each_pair's_order": {"agree": 6, "disagree": 0}}}}}, "hops": [{"hop": 1, "cell": 2, "between_sites_of": "Ti", "doubts": ["Some of these results are doubtful; see the notes after them."], "substitution_energy_eV": {"r²SCAN": 3.3, "PBEsol": 3.21, "RPBE": 3.11}, "barrier_of_the_host's_own_atom_eV": {"r²SCAN": 1.7, "PBEsol": 1.71, "RPBE": 1.64}, "vacancy's_formation_energy_with_no_guest_eV": {"r²SCAN": 2.41, "PBEsol": 2.81, "RPBE": 2.27}, "in_r²SCAN": {"with_no_vacancy": {"distance_from_the_site_Å": 0.5, "neighbours": {"B": {"count": 6, "shortest_Å": 2.2, "mean_Å": 2.41}, "Ti": {"count": 7, "shortest_Å": 2.68, "mean_Å": 2.98}}, "charge_e": -0.57, "volume_Å³": 18.3, "moment_μB": 0.0}, "at_the_start": {"neighbours": {"B": {"count": 6, "shortest_Å": 2.15, "mean_Å": 2.39}, "Ti": {"count": 5, "shortest_Å": 2.71, "mean_Å": 2.94}}, "charge_e": -0.5, "volume_Å³": 18.8, "moment_μB": 0.0, "atoms_near": "B -1.50 1.34 -0.76; B 2.19 0.23 0.73; B 1.82 -1.46 0.46; B 0.17 -2.11 1.16; B -2.34 -0.37 -0.79; B 1.20 1.19 1.91; B -0.27 2.12 1.59; Ti 0.54 -2.30 -1.33; Ti -0.65 -0.06 -2.78; B -0.74 -1.34 2.45; Ti -2.07 -1.97 0.63; Ti 0.65 2.36 -1.62; B 2.45 1.79 -0.15; B -1.79 2.48 0.54; B -1.95 -1.79 -1.79; B 1.32 2.72 1.06; Ti 1.62 -0.98 2.69; Ti 2.97 0.05 -1.72; Ti -0.41 0.55 3.40; B -1.57 2.17 -2.23"}, "at_the_top": {"neighbours": {"B": {"count": 5, "shortest_Å": 2.16, "mean_Å": 2.35}, "Ti": {"count": 6, "shortest_Å": 2.72, "mean_Å": 3.01}}, "volume_Å³": 18.9, "moment_μB": 0.0}, "moving_most_across_the_top": "B, 6.1 Å from the guest", "at_the_end": {"neighbours": {"B": {"count": 5, "shortest_Å": 2.15, "mean_Å": 2.25}, "Ti": {"count": 3, "shortest_Å": 2.78, "mean_Å": 2.89}}, "charge_e": -0.31, "volume_Å³": 19.0, "moment_μB": 0.0}, "jump_Å": 1.56, "neighbours_left_behind": 8, "other_atoms_that_moved_over_1_Å": ["B 1.3"], "band": [[0.0, 0.0], [0.0, 0.18], [0.0, 0.36], [0.0, 0.28], [0.0, -0.09], [0.2, -0.28], [0.8, 0.03], [1.6, 0.16]], "band's_warnings": ["neb_end_point"], "moved_with_spin": false, "rise_in_the_cell's_pressure_from_start_to_top_GPa": -0.44, "estimated_change_at_a_relaxed_volume_eV": {"barrier": 0.0}}, "notes_on_the_results": {"doubts": ["The motion across the top is chiefly that of other atoms, so the barrier of the hopping atom's own step may differ.", "At the end, the guest lies over 1 Å from its place in the hop of the host's own atom."]}}, {"hop": 2, "cell": 2, "between_sites_of": "Ti", "doubts": ["Some of these results are doubtful; see the notes after them."], "substitution_energy_eV": {"r²SCAN": 2.8, "PBEsol": 2.55, "RPBE": 2.61}, "activation_over_the_host's_own_atom_eV": {"r²SCAN": -0.4, "PBEsol": -0.36, "RPBE": -0.49}, "barrier_of_the_host's_own_atom_eV": {"r²SCAN": 1.49, "PBEsol": 1.47, "RPBE": 1.5}, "vacancy's_formation_energy_with_no_guest_eV": {"r²SCAN": 3.32, "PBEsol": 3.61, "RPBE": 3.05}, "in_r²SCAN": {"with_no_vacancy": {"distance_from_the_site_Å": 0.5, "neighbours": {"B": {"count": 5, "shortest_Å": 2.23, "mean_Å": 2.37}, "Ti": {"count": 7, "shortest_Å": 2.75, "mean_Å": 3.01}}, "charge_e": -0.62, "volume_Å³": 18.9, "moment_μB": 0.0}, "at_the_start": {"neighbours": {"B": {"count": 4, "shortest_Å": 2.2, "mean_Å": 2.29}, "Ti": {"count": 4, "shortest_Å": 2.69, "mean_Å": 2.86}}, "charge_e": -0.56, "volume_Å³": 19.9, "moment_μB": 0.0, "cell's_moment_μB": 0.3}, "at_the_top": {"neighbours": {"B": {"count": 6, "shortest_Å": 2.24, "mean_Å": 2.38}, "Ti": {"count": 3, "shortest_Å": 3.07, "mean_Å": 3.19}}, "charge_e": -0.04, "volume_Å³": 19.4, "moment_μB": 0.0}, "moving_most_across_the_top": "the guest", "at_the_end": {"neighbours": {"B": {"count": 3, "shortest_Å": 2.23, "mean_Å": 2.27}, "Ti": {"count": 4, "shortest_Å": 2.67, "mean_Å": 3.0}}, "charge_e": -0.28, "volume_Å³": 19.7, "moment_μB": 0.0}, "jump_Å": 3.79, "neighbours_left_behind": 8, "other_atoms_that_moved_over_1_Å": [], "band": [[0.0, 0.0], [0.4, 0.05], [0.9, 0.08], [1.4, 0.23], [1.8, 0.49], [2.3, 1.17], [2.9, 1.62], [3.4, 1.19], [3.8, 0.81], [3.8, 0.78], [3.8, 0.74]], "other_bands'_tops_eV": ["1.67"], "moved_with_spin": false, "rise_in_the_cell's_pressure_from_start_to_top_GPa": -0.39, "estimated_change_at_a_relaxed_volume_eV": {"barrier": 0.01}}, "notes_on_the_results": {"doubts": ["At the end, the guest lies over 1 Å from its place in the hop of the host's own atom."]}}, {"hop": 3, "cell": 3, "between_sites_of": "Ti", "substitution_energy_eV": {"r²SCAN": 3.5, "PBEsol": 3.21, "RPBE": 3.21}, "activation_over_the_host's_own_atom_eV": {"r²SCAN": -0.84, "PBEsol": -0.83, "RPBE": -0.84}, "barrier_of_the_host's_own_atom_eV": {"r²SCAN": 1.51, "PBEsol": 1.51, "RPBE": 1.46}, "vacancy's_formation_energy_with_no_guest_eV": {"r²SCAN": 3.97, "PBEsol": 4.35, "RPBE": 3.72}, "in_r²SCAN": {"with_no_vacancy": {"distance_from_the_site_Å": 0.4, "neighbours": {"B": {"count": 6, "shortest_Å": 2.25, "mean_Å": 2.33}, "Ti": {"count": 6, "shortest_Å": 2.78, "mean_Å": 3.04}}, "charge_e": -0.38, "volume_Å³": 17.6, "moment_μB": 0.0}, "at_the_start": {"neighbours": {"B": {"count": 7, "shortest_Å": 2.23, "mean_Å": 2.36}, "Ti": {"count": 5, "shortest_Å": 2.79, "mean_Å": 3.05}}, "charge_e": -0.34, "volume_Å³": 18.2, "moment_μB": 0.0, "atoms_near": "B 1.52 0.67 1.49; B 0.78 -0.87 1.95; B -2.01 0.70 -0.91; B 1.21 0.82 -1.79; B -0.98 2.02 -0.83; B -2.16 -0.93 -0.48; B 1.52 -0.96 -1.87; Ti 1.56 -2.30 0.23; B -0.88 0.10 2.69; B 0.04 1.85 -2.20; Ti -1.51 -2.04 1.63; Ti -0.21 -2.38 -1.93; B -2.02 -0.71 -2.24; B -0.56 1.84 2.44; Ti 3.08 0.53 -0.54; Ti -2.80 0.70 1.41; B 1.13 2.25 2.24; B -0.62 -3.45 0.04; B -0.92 3.42 0.20"}, "at_the_top": {"neighbours": {"B": {"count": 6, "shortest_Å": 2.03, "mean_Å": 2.33}, "Ti": {"count": 2, "shortest_Å": 2.81, "mean_Å": 3.05}}, "charge_e": -0.28, "volume_Å³": 19.1, "moment_μB": 0.0}, "moving_most_across_the_top": "the guest", "at_the_end": {"neighbours": {"B": {"count": 6, "shortest_Å": 2.19, "mean_Å": 2.27}, "Ti": {"count": 4, "shortest_Å": 2.78, "mean_Å": 3.16}}, "charge_e": -0.29, "volume_Å³": 18.6, "moment_μB": 0.0}, "jump_Å": 2.1, "neighbours_left_behind": 8, "other_atoms_that_moved_over_1_Å": [], "band": [[0.0, 0.0], [0.0, 0.05], [0.2, 0.17], [0.6, 0.72], [1.2, 1.05], [1.6, 0.83], [1.9, 0.7], [2.1, 0.66]], "moved_with_spin": false, "rise_in_the_cell's_pressure_from_start_to_top_GPa": 0.56, "estimated_change_at_a_relaxed_volume_eV": {"barrier": -0.01}}}, {"hop": 4, "cell": 3, "between_sites_of": "Ti", "doubts": ["Some of these results are doubtful; see the notes after them."], "substitution_energy_eV": {"r²SCAN": 3.52, "PBEsol": 3.23, "RPBE": 3.29}, "activation_over_the_host's_own_atom_eV": {"r²SCAN": -1.78, "PBEsol": -1.77, "RPBE": -1.71}, "barrier_of_the_host's_own_atom_eV": {"r²SCAN": 2.16, "PBEsol": 2.25, "RPBE": 2.08}, "vacancy's_formation_energy_with_no_guest_eV": {"r²SCAN": 3.67, "PBEsol": 3.9, "RPBE": 3.43}, "in_r²SCAN": {"with_no_vacancy": {"distance_from_the_site_Å": 0.2, "neighbours": {"B": {"count": 7, "shortest_Å": 2.21, "mean_Å": 2.37}, "Ti": {"count": 7, "shortest_Å": 2.65, "mean_Å": 2.99}}, "charge_e": -0.54, "volume_Å³": 17.9, "moment_μB": 0.0}, "at_the_start": {"neighbours": {"B": {"count": 6, "shortest_Å": 2.17, "mean_Å": 2.32}, "Ti": {"count": 6, "shortest_Å": 2.59, "mean_Å": 2.98}}, "charge_e": -0.56, "volume_Å³": 19.2, "moment_μB": 0.0, "atoms_near": "B 1.36 1.69 0.06; B -1.06 -0.68 1.89; B -0.02 -2.25 -0.56; B 0.41 -1.23 -1.95; B -1.48 -1.77 0.60; B -0.66 0.13 -2.36; Ti 1.27 0.60 2.17; B -2.21 0.67 -1.60; Ti 1.59 0.79 -2.22; Ti 2.26 -1.86 -0.64; Ti -1.90 -1.69 -1.69; B -2.42 1.89 -0.36; Ti -0.42 2.60 -1.74; Ti 0.61 -2.52 1.91; B -2.48 1.67 1.43; B 0.96 3.36 0.16; Ti -3.51 -0.32 0.68"}, "at_the_top": {"neighbours": {"B": {"count": 6, "shortest_Å": 2.22, "mean_Å": 2.35}, "Ti": {"count": 5, "shortest_Å": 2.6, "mean_Å": 3.1}}, "charge_e": -0.32, "volume_Å³": 18.6, "moment_μB": 0.0, "atoms_near": "B -2.19 -0.37 0.06; B 1.72 -0.48 -1.43; B 1.32 1.31 -1.35; B 0.81 -0.34 2.16; B -1.97 1.23 -0.39; B -1.97 -0.18 -1.69; Ti 1.68 -1.91 0.53; B 1.60 1.16 1.87; B -0.95 2.57 -0.39; B 0.15 2.40 -1.73; Ti -1.46 -1.52 2.14; B -0.62 -2.91 0.51; Ti 0.02 0.53 -3.20; B -0.88 0.61 3.10; Ti 3.17 0.97 -0.12; Ti 1.34 3.08 0.20; B 2.47 0.65 -2.46"}, "moving_most_across_the_top": "the guest", "at_the_end": {"neighbours": {"B": {"count": 7, "shortest_Å": 2.26, "mean_Å": 2.36}, "Ti": {"count": 5, "shortest_Å": 2.71, "mean_Å": 3.06}}, "charge_e": -0.32, "volume_Å³": 18.2, "moment_μB": 0.0}, "jump_Å": 3.06, "neighbours_left_behind": 10, "other_atoms_that_moved_over_1_Å": [], "band": [[0.0, 0.0], [0.4, 0.05], [1.0, 0.11], [1.6, 0.23], [2.1, 0.38], [2.6], [3.1, 0.38]], "moved_with_spin": false, "rise_in_the_cell's_pressure_from_start_to_top_GPa": 0.01, "estimated_change_at_a_relaxed_volume_eV": {"barrier": 0.0}}, "notes_on_the_results": {"doubts": ["The end lies under 0.05 eV below the top, on the band or in the single points, so the guest may fall straight back."]}}], "run_times": ["r²SCAN relaxations and elastic bands in our DFT code, for a hop into a vacancy, 4 runs (119 atoms): 24 to 36 s each on one H200.", "searches for lower electronic states, and single points in r²SCAN, PBEsol and RPBE, in our DFT code, 6 runs (119 to 120 atoms): 23 to 74 s each on one H200.", "a search for paths on the learned potential PET-MAD-S 1.6, 4 runs (119 atoms): 75 to 1,132 s each on 4 vCPUs (AMD EPYC).", "r²SCAN relaxations and elastic bands in our DFT code, for a hop into a vacancy, 4 runs (119 atoms): 25 to 45 s each on one H100.", "searches for lower electronic states, and single points in r²SCAN, PBEsol and RPBE, in our DFT code, 9 runs (119 to 120 atoms): 24 to 92 s each on one H100.", "r²SCAN relaxations in our DFT code, of a guest on the host's site, 4 runs (120 atoms): 120 to 191 s each on 8 vCPUs (AMD EPYC 9755, Intel Xeon).", "r²SCAN relaxation of an element's crystal in our DFT code, 2 runs (1 to 2 atoms): 7 to 12 s each on 8 vCPUs (AMD EPYC).", "PBEsol relaxation of an element's crystal in our DFT code, 2 runs (1 to 2 atoms): 7 to 8 s each on 8 vCPUs (AMD EPYC).", "RPBE relaxation of an element's crystal in our DFT code, 2 runs (1 to 2 atoms): 7 to 8 s each on 8 vCPUs (AMD EPYC)."]}